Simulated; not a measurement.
{"formula": "C12H13N3O3", "space_group": "P-1", "property": "band gap", "method": {"name": "HSE06, without phonons or spin–orbit coupling, but for the values that name the coupling", "program": "dft", "known_error": ""}, "notes": ["Coordinates of k are in the reciprocal axes of the conventional cell."], "structure": {"cell": {"a": 6.61, "b": 8.842, "c": 9.577, "alpha": 95.72, "beta": 101.54, "gamma": 92.63}, "sites": [["C", "2i", 0.1641, 0.2272, 0.0653], ["C", "2i", 0.17, 0.1197, 0.1617], ["C", "2i", 0.2245, 0.3795, 0.1133], ["C", "2i", 0.1904, 0.8893, 0.3769], ["C", "2i", 0.1857, 0.6923, 0.5459], ["C", "2i", 0.235, 0.1627, 0.3097], ["C", "2i", 0.2399, 0.0508, 0.411], ["C", "2i", 0.2905, 0.4233, 0.2598], ["C", "2i", 0.2274, 0.6706, 0.6862], ["C", "2i", 0.2948, 0.3168, 0.3572], ["C", "2i", 0.2793, 0.9608, 0.6152], ["C", "2i", 0.3209, 0.9335, 0.7568], ["H", "2i", 0.1115, 0.1921, 0.9517], ["H", "2i", 0.1146, 0.2961, 0.7602], ["H", "2i", 0.1245, 0.0013, 0.1237], ["H", "2i", 0.1325, 0.6027, 0.4592], ["H", "2i", 0.2228, 0.4634, 0.038], ["H", "2i", 0.2158, 0.5589, 0.7222], ["H", "2i", 0.2788, 0.2552, 0.6731], ["H", "2i", 0.3399, 0.5416, 0.2971], ["H", "2i", 0.3462, 0.3518, 0.4711], ["H", "2i", 0.3037, 0.7707, 0.1391], ["H", "2i", 0.3312, 0.7712, 0.8968], ["H", "2i", 0.3792, 0.0232, 0.843], ["H", "2i", 0.4792, 0.286, 0.8787], ["O", "2i", 0.1365, 0.8028, 0.2606], ["O", "2i", 0.2546, 0.3293, 0.7514], ["O", "2i", 0.3956, 0.7563, 0.0709], ["N", "2i", 0.2142, 0.837, 0.5096], ["N", "2i", 0.2942, 0.0893, 0.5548], ["N", "2i", 0.2954, 0.791, 0.7893]], "relaxed_in": "r²SCAN+rVV10", "starting_structure": "a measured one from the Crystallography Open Database"}, "values": {"band_gap_eV": 2.3, "gap_type": "indirect", "valence_top_at": "zone-boundary point k = (0, 0.5, 0)", "conduction_bottom_at": "zone-boundary point k = (0.5, 0, 0)", "least_direct_gap_eV": 2.35, "least_direct_gap_at": "zone-boundary point k = (0, 0.5, 0)", "band_gap_with_spin_orbit_eV": 2.3}, "ground_state": {"method": "r²SCAN+rVV10", "program": "dft", "energy_above_hull_meV_per_atom": 179, "band_gap_eV": 1.73, "magnetic_order": "none"}, "notes_on_the_results": {"notes": ["Spin–orbit coupling doesn't change the gap in r²SCAN on this structure, and so is taken not to change HSE06's.", "The remaining notes are on the crystal's structure and ground state.", "Its volume ends 7% smaller than in the measured structure from which it began. The calculation leaves out thermal and zero-point expansion."]}, "run_times": {"this_property": ["HSE06 single point with band energies (62 atoms, 24 k-points, bands at 4 k-points): 54 s on 32 vCPUs (Intel Xeon).", "r²SCAN single point, 2 runs (62 atoms): 5 s (24 k-points) and 13 s (72 k-points) on 16 vCPUs (AMD EPYC).", "r²SCAN single point with band energies, 2 runs (62 atoms, 24 k-points): 17 s (bands at 30 k-points) and 50 s (bands at 86 k-points) on 16 vCPUs (Intel Xeon).", "r²SCAN+SOC single point with band energies (62 atoms, 24 k-points, with a search for the band edges over many further k-points): 55 s on 16 vCPUs (Intel Xeon).", "Together these used 66 vCPU-minutes.", "Of these, the runs added for a study of the band edges with spin–orbit coupling (methods run: r²SCAN, r²SCAN+SOC) used 37 vCPU-minutes.", "A calculation may also rest on runs that weren't added for it."]}}